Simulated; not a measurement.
{"formula": "MgGa2SnAs4", "space_group": "I-42m", "property": "phonon spectrum", "method": {"name": "harmonic phonons by finite displacements in r²SCAN+rVV10", "program": "The DFT code for the forces and phonopy 4.13 for the dynamical matrices, with our own scripts for the force constants, their interpolation and the sums", "known_error": "In our tests of r²SCAN on insulators without moments, the highest optical frequency at Γ, without any longitudinal shift, was typically 1.3% from the measured one (91 crystals) and the entropy at 298 K 1.2% (62), with nine in ten within about 6 and 4%, but one soft polar mode was 30% too low. Those tests had phonopy's usual interpolation, and not this one, which hasn't been tested against measurement. It's least sure for the softest sound waves, which it can make too stiff or too soft, and so for the displacements, above all in layers, chains or molecules."}, "notes": ["The force constants are from frozen waves at 4 distinct wavevectors, on a superlattice that is at least 11 Å across.", "The LO–TO splitting is from Born charges and ε∞ found by perturbation theory with r²SCAN.", "The optical frequencies at Γ are without the shift of the longitudinal modes.", "The sums over the modes are given whether or not the crystal survives to each temperature, and leave out anharmonicity and thermal expansion.", "An instability between the calculated wavevectors could be missed, as could a weak one to a uniform strain.", "The Debye temperature is that of a Debye spectrum with the same mean frequency, and can lie far from the usual one, which rests on the sound waves.", "Wavevectors q are in the reciprocal axes of the conventional cell.", "The values leave out spin–orbit coupling.", "The remaining notes are on the crystal's structure and ground state.", "With spin–orbit coupling a gap in r²SCAN+rVV10 is usually too narrow, so it needn't be nearer the real one than the gap without."], "caution": "The crystal's structure or ground state is in some doubt; see the notes after the results.", "structure": {"cell": {"a": 5.819, "c": 11.735}, "sites": [["Mg", "2a", 0, 0, 0], ["Ga", "4d", 0, 0.5, 0.25], ["Sn", "2b", 0, 0, 0.5], ["As", "8i", 0.2471, 0.2471, 0.1333]], "relaxed_in": "r²SCAN+rVV10", "starting_structure": "a calculated one from the Alexandria database"}, "values": {"has_imaginary_modes": false, "highest_frequency_cm-1": 339, "optical_frequencies_at_gamma_cm-1": [70, 70, 90, 99, 103, 103, 185, 187, 201, 201, 206, 220, 232, 232, 240, 241, 241, 247, 304, 304, 330], "highest_longitudinal_frequency_at_gamma_cm-1": 339, "frequencies_at_zone_boundary_cm-1": {"q = (1/2, 1/2, 0)": [50, 52, 54, 58, 65, 72, 92, 102, 149, 156, 189, 195, 218, 223, 228, 228, 237, 237, 239, 242, 245, 303, 304, 330], "q = (0, 0, 1)": [54, 54, 64, 64, 74, 75, 78, 78, 119, 130, 201, 208, 220, 220, 227, 231, 231, 239, 242, 242, 261, 304, 304, 334], "q = (1/2, 0, 1/2)": [55, 66, 74, 75, 86, 86, 101, 109, 119, 142, 167, 180, 207, 212, 229, 232, 235, 237, 239, 251, 252, 307, 309, 319]}, "dispersion_cm-1": {"(ζ, 0, 0)": {"ζ = 0": [0, 0, 0, 70, 70, 90, 99, 103, 103, 185, 187, 201, 201, 206, 220, 232, 232, 240, 241, 247, 255, 304, 314, 330], "ζ = 1/4*": [36, 39, 57, 76, 80, 85, 87, 103, 111, 170, 177, 195, 210, 211, 214, 234, 234, 239, 243, 243, 256, 305, 313, 324], "ζ = 1/2*": [61, 62, 64, 73, 88, 94, 96, 109, 120, 147, 158, 187, 202, 220, 227, 232, 237, 237, 240, 248, 252, 307, 310, 319], "ζ = 3/4*": [60, 61, 66, 73, 74, 83, 86, 90, 129, 132, 175, 197, 212, 228, 230, 234, 236, 238, 241, 244, 251, 305, 306, 327], "ζ = 1": [54, 54, 64, 64, 74, 75, 78, 78, 119, 130, 201, 208, 220, 220, 227, 231, 231, 239, 242, 242, 261, 304, 304, 334]}, "(ζ, ζ, 0)": {"ζ = 0": [0, 0, 0, 70, 70, 90, 99, 103, 103, 185, 187, 201, 201, 206, 220, 232, 232, 240, 241, 247, 255, 304, 314, 330], "ζ = 1/8*": [21, 28, 46, 70, 80, 85, 89, 103, 109, 177, 183, 199, 207, 208, 215, 232, 234, 240, 242, 244, 255, 304, 314, 327], "ζ = 1/4*": [39, 53, 69, 75, 76, 78, 94, 97, 113, 174, 180, 191, 208, 215, 216, 232, 236, 240, 240, 244, 253, 304, 311, 324], "ζ = 3/8*": [49, 60, 64, 65, 70, 73, 81, 108, 127, 172, 184, 191, 211, 221, 222, 234, 236, 238, 238, 243, 247, 304, 305, 327], "ζ = 1/2": [50, 52, 54, 58, 65, 72, 92, 102, 149, 156, 189, 195, 218, 223, 228, 228, 237, 237, 239, 242, 245, 303, 304, 330]}, "(0, 0, ζ)": {"ζ = 0": [0, 0, 0, 70, 70, 90, 100, 103, 103, 185, 187, 201, 201, 206, 220, 232, 232, 240, 241, 241, 259, 304, 304, 339], "ζ = 1/4*": [18, 18, 32, 70, 70, 88, 97, 98, 98, 187, 188, 196, 205, 205, 227, 232, 232, 238, 241, 241, 259, 303, 303, 338], "ζ = 1/2*": [35, 35, 63, 70, 70, 83, 89, 89, 89, 174, 192, 198, 212, 212, 231, 231, 235, 235, 241, 241, 259, 303, 303, 336], "ζ = 3/4*": [48, 48, 68, 68, 76, 77, 80, 80, 97, 151, 198, 205, 218, 218, 230, 231, 231, 238, 242, 242, 260, 304, 304, 335], "ζ = 1": [54, 54, 64, 64, 74, 75, 78, 78, 119, 130, 201, 208, 220, 220, 227, 231, 231, 239, 242, 242, 261, 304, 304, 334]}}, "density_of_states": {"bin_width_cm-1": 20, "percent_of_modes": [0, 1, 7, 13, 11, 4, 2, 3, 6, 5, 7, 20, 11, 0, 0, 9, 4]}, "mean_frequency_cm-1": 178, "mean_frequency_by_element_cm-1": {"Mg": 264, "Ga": 166, "Sn": 139, "As": 172}, "debye_temperature_of_the_mean_frequency_K": 341, "widest_gap_cm-1": 42, "branch_groups": [{"branches": 21, "range_cm-1": [0, 261], "kinetic_energy_percent": {"As": 54, "Ga": 29, "Sn": 14}}, {"branches": 3, "range_cm-1": [303, 339], "kinetic_energy_percent": {"Mg": 75, "As": 24}}], "zero_point_energy_meV_per_atom": 33.1, "vibrational_free_energy_meV_per_atom": {"50 K": 32, "100 K": 28, "200 K": 9, "298 K": -21, "600 K": -154, "1000 K": -391}, "vibrational_entropy_J_per_K_mol_atoms": {"50 K": 4.2, "100 K": 11.8, "200 K": 24.6, "298 K": 33.5, "600 K": 50.2, "1000 K": 62.8}, "isochoric_heat_capacity_J_per_K_mol_atoms": {"50 K": 7.3, "100 K": 14.9, "200 K": 21.3, "298 K": 23.2, "600 K": 24.5, "1000 K": 24.8}, "isochoric_specific_heat_at_298_K_J_per_g_K": 0.319, "mean_on_site_force_constant_N_per_m": {"Mg": 111, "Ga": 136, "Sn": 176, "As": 158}, "rms_displacement_along_one_axis_at_298_K_Å": {"Mg": 0.112, "Ga": 0.102, "Sn": 0.097, "As": 0.096}, "rms_displacement_along_one_axis_at_0_K_Å": {"Mg": 0.059, "Ga": 0.045, "Sn": 0.039, "As": 0.042}, "rms_displacement_by_axis_at_298_K_Å": {"Mg": {"c": 0.11, "perpendicular to c": 0.112}, "Ga": {"c": 0.102, "perpendicular to c": 0.101}, "Sn": {"c": 0.09, "perpendicular to c": 0.1}, "As": {"c": 0.095, "perpendicular to c": 0.096}}}, "ground_state": {"method": "r²SCAN+rVV10", "program": "dft", "energy_above_hull_meV_per_atom": 24, "magnetic_order": "none"}, "notes_on_the_results": {"notes": ["For the interpolation, each force constant, apart from the dipoles' part, which is summed by Ewald's method, is shared among its pair's periodic images, with weights that fall as the seventh power of their distance, and the shares are then adjusted to meet Born and Huang's conditions of rotational invariance and zero stress. That leaves the modes at the superlattice's own wavevectors as they were calculated.", "The zone's boundary is listed only where a wave doubles the cell. The softest mode there has 43% of its kinetic energy on As, 34% on Sn and 22% on Ga. Sn moves furthest.", "The dispersion's lines are in the reciprocal axes of the conventional cell, and run from Γ up to the wave that doubles the primitive cell. A point with * is interpolated, which is least sure for the lowest branches, and can make a real mode imaginary, or an imaginary one real. At ζ = 0 the longitudinal modes have their shift for that direction.", "The remaining notes are on the crystal's structure and ground state.", "At its size, the gap in r²SCAN+rVV10 is typically 20 to 40% too narrow, by our tests, and can be under half the real one."]}, "run_times": {"this_property": ["r²SCAN+rVV10 single point (8 atoms, 256 k-points): 21 s on 4 vCPUs (AMD EPYC).", "r²SCAN+rVV10 single point, 34 runs: from 13 s (8 atoms, 256 k-points) to 46 s (16 atoms, 128 k-points) on 16 vCPUs (AMD EPYC), summing to 16 min.", "r²SCAN DFPT permittivity and Born charges with their ground state (8 atoms, 147 k-points, further k-points of its own for the field's response): 46 s on 16 vCPUs (AMD EPYC).", "phonopy, phonon spectrum and thermal properties from given force constants (8 atoms): 3 s on 4 vCPUs (AMD EPYC).", "phonopy, phonon spectrum and thermal properties from given force constants (8 atoms): 5 s on 1 vCPU (Intel Xeon).", "phonopy, phonon density of states from given force constants (8 atoms): 2 s on 1 vCPU (Intel Xeon).", "phonopy, phonon dispersion from given force constants (8 atoms): 1 s on 1 vCPU (Intel Xeon).", "Together these used 4.5 vCPU-hours."]}}